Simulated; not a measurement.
{"formula": "Cs4In3PuBr12", "space_group": "Im-3m", "property": "magnetic ground state among collinear orders", "method": {"name": "r²SCAN+U (U = 1 eV on Pu)", "program": "dft", "known_error": "Our tests don't give its error for the magnetic order of a compound of Np or Pu, and it can choose the wrong order, or give one to a crystal that really has none."}, "notes": ["The moments are spins alone, and a site's is that within a sphere whose radius is about 0.4 of its atom's shortest bond.", "The moments on plutonium are the spins alone, without the orbital moment, which opposes the spin and is usually as large or larger. The real moments on plutonium, and their order, may be quite different, and in many such metals they vanish. With five 5f electrons plutonium's real moment is about 1 μB at most, and with six it is zero, so a larger spin here doesn't mean a larger real moment."], "caution": "Some of these results are doubtful; see the notes after them.", "structure": {"cell": {"a": 11.623}, "sites": [["Cs", "8c", 0.25, 0.25, 0.25], ["In", "6b", 0, 0.5, 0.5], ["Pu", "2a", 0, 0, 0], ["Br", "12d", 0.25, 0, 0.5], ["Br", "12e", 0.2444, 0, 0]], "relaxed_in": "r²SCAN+U (U = 1 eV on Pu)", "starting_structure": "a calculated one from the Alexandria database"}, "values": {"magnetic_order": "antiferromagnetic", "kind_of_order_is_decided_in_this_method": false, "net_moment_μB_per_formula_unit": 0.0, "site_moments_μB": {"Pu": [4.81, -4.81]}, "list_of_orders": [{"order": "parallel spins", "energy_meV_per_magnetic_atom": 0}, {"order": "the ground state's order (spins opposed in half of the Pu–Pu pairs at 10.07 Å)", "energy_meV_per_magnetic_atom": 5.1}, {"order": "spins opposed in all of the Pu–Pu pairs at 10.07 Å", "energy_meV_per_magnetic_atom": 8.6}]}, "ground_state": {"method": "r²SCAN+U", "program": "dft", "energy_above_hull_meV_per_atom": 48}, "notes_on_the_results": {"notes": ["By their coarse meshes of k-points, the list's energies can be several meV off.", "The magnetic order is undecided, since the lowest states are too close to rank with confidence. One of them has a net moment of 5.0 μB per formula unit, and the values are for another. Spins are opposed in half of the Pu–Pu pairs at 10.07 Å and in 2/3 at 11.62 Å. The spins form alternating (110) layers, 8.2 Å apart. With its spins parallel, the net moment is 5.04 μB per formula unit, which counts the spin outside the spheres too.", "This is the lowest state found from five collinear starts. The list's distances and energies, per Pu, are from rougher runs with fewer k-points, on the structure relaxed from parallel spins. With the full k-points, and relaxed only where that promised a gain, this state lies 1.5 meV per Pu below parallel spins. Relaxing this order promised next to no gain, so its structure is the one to which the parallel start relaxed.", "An order of the f orbitals shifts atoms by up to 0.02 Å, which is averaged out in the structure that is given. Before that averaging, Pu has 6 Br (4 at 2.83 and 2 at 2.86 Å).", "The electrons with a U may settle in several states, and this is the lowest that a search found in this cell. The orbitals with a U have less symmetry than the starting structure, and the atoms were free to follow. A run that starts from free atoms' orbitals, with high parallel spins, ends instead in another metallic state. That lies 35 meV per atom above the lowest state that a search of the orbitals finds, with both on a starting guess that a learned potential had relaxed and DFT hadn't.", "A further run with spin–orbit coupling didn't finish.", "The crystal comes out as a metal with its U, which suits insulators: a U favours moments, and an order of charges or orbitals that would open a gap can be missed."]}}